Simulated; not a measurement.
{"formula": "LaAsSe", "space_group": "Pnma", "property": "plasma frequency and Fermi velocity", "method": {"name": "r²SCAN+rVV10", "program": "The DFT code and BoltzTraP2 26.3.1", "known_error": "In our tests on 28 metals, its plasma frequencies missed the measured ones by 13% in the median and were mostly too high, most of all in the magnets Fe and FeSn, at 1.7 and 2.6 times the measured."}, "caution": "Some of these results are doubtful; see the notes after them.", "values": {"plasma_frequency_eV": null, "rms_fermi_velocity_1e5_m_per_s": null, "resistivity_times_mean_free_path_1e-16_ohm_m2": null}, "structure": {"cell": {"a": 18.114, "b": 4.04, "c": 4.176}, "sites": [["La", "4c", 0.1413, 0.25, 0.2267], ["As", "4c", 0.0032, 0.25, 0.6908], ["Se", "4c", 0.3141, 0.25, 0.2295]], "relaxed_in": "r²SCAN+rVV10", "starting_structure": "a calculated one from the Alexandria database"}, "ground_state": {"method": "r²SCAN+rVV10", "program": "dft", "energy_above_hull_meV_per_atom": 13, "magnetic_order": "none"}, "notes_on_the_results": {"notes": ["The sums over the Fermi surface are at 300 K, without spin–orbit coupling. The plasma frequency is Drude's, unscreened. All electrons are taken to have one mean free path λ, which isn't calculated. Correlations that make electrons heavier are left out. The figures below failed a check, so they are only a guide, and aren't given as values.", "The plasma frequency is 0.57 eV along b, 0.34 along c and 0.10 along a, with a root mean square of 0.39. The root-mean-square velocity is 6.05 × 10⁵ m/s. On their own k-mesh, these sums have 0.004 states per eV and atom at the Fermi level.", "The resistivity times λ is 1100 × 10⁻¹⁶ Ω m² along b, 2200 along c and 22000 along a, with a harmonic mean of 2100. A product of over 999 isn't given as a value, since it is only rough, and the k-mesh's noise can make it far too low.", "With under 0.02 states per eV and atom at the Fermi level the sums are unsure, since the k-meshes may miss or misjudge such small pockets of carriers. The valence and conduction bands overlap by next to nothing, if at all, so the number of carriers depends strongly on the temperature.", "A plasma frequency under 0.2 eV may be mostly the k-mesh's noise.", "These figures fail our check of the slopes at some points, where the interpolated ones are about 8% too shallow.", "The remaining notes are on the crystal's structure and ground state.", "The crystal lies 13 meV per atom above another structure of this formula, one built by analogy with a form of CeAsSe, in space group Pnma too but with its atoms arranged differently.", "The ground state's bands, in r²SCAN+rVV10, touch or overlap only slightly, and that functional can close a real gap."]}, "run_times": {"this_property": ["r²SCAN+rVV10 single point with band energies, 26 runs (12 atoms, 72 k-points): from 11 s (bands at 60 k-points) to 93 s (bands at 1,584 k-points) on 16 vCPUs, summing to 23 min.", "BoltzTraP2, band interpolation and Boltzmann transport, 5 runs (12 atoms, 6 bands): from 3 s (60 irreducible k-points) to 23 s (2,112 irreducible k-points) on 4 vCPUs (AMD EPYC), summing to 38 s.", "BoltzTraP2, band interpolation and Boltzmann transport, 2 runs (12 atoms, 6 bands): 2.5 min (5,704 irreducible k-points) and 18 min (15,840 irreducible k-points) on 32 vCPUs.", "Together these used 17 vCPU-hours."]}}